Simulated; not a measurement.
{"formula": "ZrMo2", "space_group": "Fd-3m", "property": "pair of antisites", "of": {"defect": "Mo and Zr on each other's sites", "charge": 0}, "method": {"name": "r²SCAN supercell, relaxed in a fixed cell", "program": "dft", "known_error": "It wasn't checked against measurement; in our tests larger cells changed it by up to 0.52 eV, and may change it by more where the two atoms aren't neighbours or leave their sites."}, "notes": ["Two nearby atoms of unlike elements, from among Mo and Zr, were exchanged in a supercell of 48 atoms that repeats every 10.7 Å, and all atoms were relaxed in the fixed cell."], "caution": "The crystal's structure or ground state is in some doubt; see the notes after the results.", "values": {"energy_to_exchange_two_nearby_atoms_eV": 2.13}, "structure": {"origin_choice": 2, "cell": {"a": 7.597}, "sites": [["Zr", "8a", 0.125, 0.125, 0.125], ["Mo", "16d", 0.5, 0.5, 0.5]], "relaxed_in": "r²SCAN", "starting_structure": "a measured one from the Crystallography Open Database"}, "ground_state": {"method": "r²SCAN", "program": "dft", "energy_above_hull_meV_per_atom": 0, "magnetic_order": "none"}, "notes_on_the_results": {"notes": ["The pair is Mo–Zr (3.15 Å), whose exchange takes 2.13 eV.", "The mean distance to the atoms that were nearest to each site goes from 2.69 to 2.74 Å with Zr on Mo's site (6 Mo) and from 3.18 to 3.17 Å with Mo on Zr's site (5 Zr and 11 Mo, which end at 3.08 to 3.32 Å).", "A learned potential (PET-OMat) gave DFT its first guess, and found no other low minimum by pushing the atoms around this pair, leaving aside any in which it goes back.", "The remaining notes are on the crystal's structure and ground state.", "Learned potentials relaxed some other structures of this formula and put them higher, and DFT didn't calculate them, so one may still be lower."]}, "run_times": {"this_property": ["The learned potential PET-OMat, relaxations of a supercell with an antisite pair (48 atoms, 1 defect position): 17 s on 16 vCPUs (Intel Xeon).", "r²SCAN relaxation in a fixed cell, 2 runs (48 atoms, 16 k-points, 4 steps): 26 to 27 s each on 16 vCPUs (AMD EPYC).", "r²SCAN single point, 3 runs (48 atoms): from 42 s (16 k-points, spin-polarised) to 3.0 min (6×6×6 k-mesh) on 16 vCPUs (AMD EPYC), summing to 4.7 min.", "r²SCAN single point, 2 runs (6 atoms): 5 s (128 k-points) and 11 s (12×12×12 k-mesh) on 4 vCPUs (AMD EPYC).", "Together these used 95 vCPU-minutes.", "Its runs, timed or not, include those on the perfect crystal."]}}